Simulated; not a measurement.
{"formula": "Hf2N2Se", "space_group": "P6_3/mmc", "property": "band gap under pressure", "method": {"name": "r²SCAN, from cells of slightly less and more volume with the shape and atoms relaxed, at 0 K", "program": "our DFT code", "known_error": "In our tests of r²SCAN on nine mostly stiff crystals without moments, the gap's dE/d ln V was on average 1.0 eV from the measured one and its dE/dP 7 meV per GPa, though a soft crystal's error per GPa can be many times that."}, "notes": ["The slopes leave out spin–orbit coupling, which can change them."], "caution": "Some of these results are doubtful; see the notes after them.", "structure": {"cell": {"a": 3.616, "c": 13.185}, "sites": [["Hf", "4f", "1/3", "2/3", 0.0981], ["N", "4f", "1/3", "2/3", 0.5659], ["Se", "2b", 0, 0, 0.25]], "relaxed_in": "r²SCAN", "starting_structure": "a calculated one from the Open Quantum Materials Database"}, "values": {"gap_slope_with_pressure_meV_per_GPa": -1.1, "gap_slope_with_log_volume_eV": 0.18, "least_direct_gap_slope_with_log_volume_eV": -1.1, "hydrostatic_bulk_modulus_GPa": 169}, "ground_state": {"method": "r²SCAN", "program": "our DFT code", "energy_above_hull_meV_per_atom": 0, "band_gap_eV": 0.95, "band_gap_with_spin_orbit_eV": 0.91, "magnetic_order": "none"}, "notes_on_the_results": {"notes": ["With 2% less and more volume (steps of 0.02 in ln V), and the shape and atoms relaxed, the pressure changes by +3.52 and −3.22 GPa, which is a bulk modulus of 169 GPa. Each 1% of volume changes a by 0.30% and c by 0.39%.", "The r²SCAN gap changes by −4 meV when squeezed and by +3 meV when stretched, so dE/d ln V is 0.18 eV and dE/dP is −1.1 meV per GPa.", "The least direct gap changes by +21 meV when squeezed and by −23 meV when stretched, so its dE/d ln V is −1.10 eV and its dE/dP is 6.5 meV per GPa.", "A slope of under 1 eV in the volume is within the method's error, so even its sign is unsure.", "The remaining notes are on the crystal's structure and ground state.", "An estimate puts this formula's other structure higher. It rests on a stored DFT result in VASP's r²SCAN+rVV10, shifted by a fit to the scale of our DFT code's r²SCAN. Only the shift depends on a structure that a learned potential relaxed.", "At its size, the gap in r²SCAN is typically 20 to 40% too narrow, by our tests, and can be under half the real one."]}, "run_times": {"this_property": ["Our DFT code, r²SCAN relaxation in a fixed cell, 5 runs (10 atoms, 300 k-points): from 21 s (3 steps) to 29 s (4 steps) on 4 vCPUs (AMD EPYC), summing to 2.0 min.", "Our DFT code, r²SCAN single point with band energies, 3 runs (10 atoms, 98 k-points, bands at 40 k-points): 13 to 14 s each on 4 vCPUs (AMD EPYC), summing to 41 s.", "Together these used 11 vCPU-minutes."]}}